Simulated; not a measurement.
{"series": "Binding of L, with a charge of −1, to give Ru(III) with 2 × L, at a net charge of +1", "what_changes": "the ligand L", "about": "These values are gathered from the members' own records, and the series may have further members that aren't given here. A pair of members is compared in the methods that have both. The methods disagree on it if two put it in opposite orders, each by more than any stated margin, and it's otherwise too close to tell if one is within that margin. Signs are counted likewise. A percentage is null where the mean size is within the margin. Agreement between methods doesn't show that they're right.", "quantities": [{"quantity": "log₁₀ K of binding, with 12 outer waters", "methods_and_checks": ["Single points in def2-TZVPD and SMD water, with any CCSD(T) in a local approximation (DLPNO) and near its basis limit, on B3LYP-D4's structures and vibrations of the lowest forms that a learned potential proposed, at 25 °C. Any CCSD(T) has ωB97M-V's outer waters. All methods share their arrangements, which scatter by about 6 kJ/mol a solute, so small differences between members may be chance. Against 553 binding constants that were measured, or follow from measured constants, ωB97M-V's values with 12 outer waters were 2.5 powers of ten off on average (50% of their mean size), with a mean error of +1.8. The other methods' average misses were: PBE0-D3(BJ) 3.3, r²SCAN-D4 2.9, CCSD(T) 2.5 (on 131). Between like-charged cases that differ only in the ion or the ligand, the 2741 changes were off by 67% of their measured mean size, and 92% of the 1754 of a power of ten or more had the right sign. Within one oxidation state, the 2708 changes were off by 67% of their measured mean size, and 92% of the 1736 of a power of ten or more had the right sign. The check of ωB97M-V, whose marks were 2 powers of ten, 50% and 85%, was missed."], "members": [{"member": "5-aminotetrazolate, as CH₂N₅⁻", "note": "[Ru(CH₃N₅)(OH)(H₂O)₄]²⁺ + CH₂N₅⁻ ⇌ [Ru(CH₃N₅)₂(OH)₂(H₂O)₂]⁺ + H₂O.", "ωB97M-V": 7.1, "PBE0-D3(BJ)": 6.6, "r²SCAN-D4": 8.8}, {"member": "acetate, as C₂H₃O₂⁻", "note": "[Ru(C₂H₃O₂)(H₂O)₅]²⁺ + C₂H₃O₂⁻ ⇌ [Ru(C₂H₃O₂)₂(H₂O)₄]⁺ + H₂O. Its record lists a doubt.", "ωB97M-V": 4.6, "PBE0-D3(BJ)": 5.1, "r²SCAN-D4": 4.8}, {"member": "acetylacetonate, as C₅H₇O₂⁻", "note": "[Ru(C₅H₇O₂)(H₂O)₄]²⁺ + C₅H₇O₂⁻ ⇌ [Ru(C₅H₇O₂)₂(H₂O)₂]⁺ + 2 H₂O.", "ωB97M-V": 12.9, "PBE0-D3(BJ)": 14.8, "r²SCAN-D4": 15.0}, {"member": "bromide, as Br⁻", "note": "[RuBr(H₂O)₅]²⁺ + Br⁻ ⇌ [RuBr₂(H₂O)₄]⁺ + H₂O.", "ωB97M-V": 0.3, "PBE0-D3(BJ)": 1.1, "r²SCAN-D4": 0.6}, {"member": "fluoride, as F⁻", "note": "[RuF(H₂O)₅]²⁺ + F⁻ ⇌ [RuF₂(H₂O)₄]⁺ + H₂O.", "ωB97M-V": 1.7, "PBE0-D3(BJ)": 1.4, "r²SCAN-D4": 2.0}, {"member": "glycinate, as C₂H₄NO₂⁻", "note": "[Ru(C₂H₄NO₂)(H₂O)₄]²⁺ + C₂H₄NO₂⁻ ⇌ [Ru(C₂H₄NO₂)₂(H₂O)₂]⁺ + 2 H₂O.", "ωB97M-V": 14.5, "PBE0-D3(BJ)": 16.2, "r²SCAN-D4": 14.4}, {"member": "iodide, as I⁻", "note": "[RuI(H₂O)₅]²⁺ + I⁻ ⇌ [RuI₂(H₂O)₄]⁺ + H₂O.", "ωB97M-V": 1.1, "PBE0-D3(BJ)": 3.2, "r²SCAN-D4": 2.4}, {"member": "nitrate, as NO₃⁻", "note": "[Ru(NO₃)(H₂O)₅]²⁺ + NO₃⁻ ⇌ [Ru(NO₃)₂(H₂O)₄]⁺ + H₂O.", "ωB97M-V": -2.3, "PBE0-D3(BJ)": -1.7, "r²SCAN-D4": -0.5}, {"member": "peroxide, as HO₂⁻", "note": "[Ru(HO₂)(H₂O)₅]²⁺ + HO₂⁻ ⇌ [Ru(HO₂)₂(H₂O)₄]⁺ + H₂O.", "ωB97M-V": 10.9, "PBE0-D3(BJ)": 11.6, "r²SCAN-D4": 12.3}, {"member": "phosphate, as H₂PO₄⁻", "note": "[Ru(H₂PO₄)(H₂O)₅]²⁺ + H₂PO₄⁻ ⇌ [Ru(H₂PO₄)₂(H₂O)₄]⁺ + H₂O.", "ωB97M-V": 2.3, "PBE0-D3(BJ)": 2.1, "r²SCAN-D4": 2.0}], "agreement": {"margin": 0.5, "all methods": {"on_each_member's_sign": {"agree": 8, "disagree": 0, "too_close_to_tell": 2}, "on_each_pair's_order": {"agree": 40, "disagree": 3, "too_close_to_tell": 2}}, "PBE0-D3(BJ) against ωB97M-V": {"on_each_member's_sign": {"agree": 9, "disagree": 0, "too_close_to_tell": 1}, "on_each_pair's_order": {"agree": 42, "disagree": 2, "too_close_to_tell": 1}, "mean_difference": 0.73, "mean_absolute_difference_as_percent_of_the_mean_size": 16.1, "mean_absolute_difference_in_changes_between_members_as_percent_of_their_mean_size": 16.1}, "r²SCAN-D4 against ωB97M-V": {"on_each_member's_sign": {"agree": 8, "disagree": 0, "too_close_to_tell": 2}, "on_each_pair's_order": {"agree": 41, "disagree": 1, "too_close_to_tell": 3}, "mean_difference": 0.87, "mean_absolute_difference_as_percent_of_the_mean_size": 16.5, "mean_absolute_difference_in_changes_between_members_as_percent_of_their_mean_size": 15.2}}}, {"quantity": "log₁₀ K of binding, with no outer waters", "methods_and_checks": ["Single points in def2-TZVPD and SMD water, with any CCSD(T) in a local approximation (DLPNO) and near its basis limit, on B3LYP-D4's structures and vibrations of the lowest forms that a learned potential proposed, at 25 °C. Each species' form was chosen by ωB97M-V, allowing for outer waters, and so needn't be its lowest without them, or in another method. Against 553 binding constants that were measured, or follow from measured constants, ωB97M-V's values with no outer waters were 9.3 powers of ten off on average (185% of their mean size), with a mean error of +9.3. The other methods' average misses were: PBE0-D3(BJ) 10.0, r²SCAN-D4 10.1, LC-ωPBE-D3(BJ) 10.4, CCSD(T) 9.1 (on 188). Between like-charged cases that differ only in the ion or the ligand, the 2741 changes were off by 121% of their measured mean size, and 93% of the 1754 of a power of ten or more had the right sign. Within one oxidation state, the 2708 changes were off by 120% of their measured mean size, and 93% of the 1736 of a power of ten or more had the right sign. The check of ωB97M-V, whose marks were 2 powers of ten, 50% and 85%, was missed."], "members": [{"member": "5-aminotetrazolate, as CH₂N₅⁻", "note": "[Ru(CH₃N₅)(OH)(H₂O)₄]²⁺ + CH₂N₅⁻ ⇌ [Ru(CH₃N₅)₂(OH)₂(H₂O)₂]⁺ + H₂O.", "ωB97M-V": 14.4, "PBE0-D3(BJ)": 17.2, "r²SCAN-D4": 18.0, "LC-ωPBE-D3(BJ)": 16.7}, {"member": "acetate, as C₂H₃O₂⁻", "note": "[Ru(C₂H₃O₂)(H₂O)₅]²⁺ + C₂H₃O₂⁻ ⇌ [Ru(C₂H₃O₂)₂(H₂O)₄]⁺ + H₂O. Its record lists a doubt.", "ωB97M-V": 12.7, "PBE0-D3(BJ)": 13.0, "r²SCAN-D4": 14.0, "LC-ωPBE-D3(BJ)": 12.2}, {"member": "acetylacetonate, as C₅H₇O₂⁻", "note": "[Ru(C₅H₇O₂)(H₂O)₄]²⁺ + C₅H₇O₂⁻ ⇌ [Ru(C₅H₇O₂)₂(H₂O)₂]⁺ + 2 H₂O.", "ωB97M-V": 23.7, "PBE0-D3(BJ)": 24.6, "r²SCAN-D4": 26.2, "LC-ωPBE-D3(BJ)": 24.1}, {"member": "bromide, as Br⁻", "note": "[RuBr(H₂O)₅]²⁺ + Br⁻ ⇌ [RuBr₂(H₂O)₄]⁺ + H₂O.", "ωB97M-V": 10.6, "PBE0-D3(BJ)": 12.1, "r²SCAN-D4": 12.1, "LC-ωPBE-D3(BJ)": 10.9}, {"member": "fluoride, as F⁻", "note": "[RuF(H₂O)₅]²⁺ + F⁻ ⇌ [RuF₂(H₂O)₄]⁺ + H₂O.", "ωB97M-V": 18.5, "PBE0-D3(BJ)": 18.4, "r²SCAN-D4": 19.9, "LC-ωPBE-D3(BJ)": 17.5}, {"member": "glycinate, as C₂H₄NO₂⁻", "note": "[Ru(C₂H₄NO₂)(H₂O)₄]²⁺ + C₂H₄NO₂⁻ ⇌ [Ru(C₂H₄NO₂)₂(H₂O)₂]⁺ + 2 H₂O.", "ωB97M-V": 22.7, "PBE0-D3(BJ)": 23.9, "r²SCAN-D4": 23.7, "LC-ωPBE-D3(BJ)": 24.0}, {"member": "iodide, as I⁻", "note": "[RuI(H₂O)₅]²⁺ + I⁻ ⇌ [RuI₂(H₂O)₄]⁺ + H₂O.", "ωB97M-V": 8.0, "PBE0-D3(BJ)": 9.8, "r²SCAN-D4": 8.7, "LC-ωPBE-D3(BJ)": 9.4}, {"member": "nitrate, as NO₃⁻", "note": "[Ru(NO₃)(H₂O)₅]²⁺ + NO₃⁻ ⇌ [Ru(NO₃)₂(H₂O)₄]⁺ + H₂O.", "ωB97M-V": 4.0, "PBE0-D3(BJ)": 4.4, "r²SCAN-D4": 6.2, "LC-ωPBE-D3(BJ)": 3.2}, {"member": "peroxide, as HO₂⁻", "note": "[Ru(HO₂)(H₂O)₅]²⁺ + HO₂⁻ ⇌ [Ru(HO₂)₂(H₂O)₄]⁺ + H₂O.", "ωB97M-V": 21.9, "PBE0-D3(BJ)": 23.4, "r²SCAN-D4": 26.1, "LC-ωPBE-D3(BJ)": 21.5}, {"member": "phosphate, as H₂PO₄⁻", "note": "[Ru(H₂PO₄)(H₂O)₅]²⁺ + H₂PO₄⁻ ⇌ [Ru(H₂PO₄)₂(H₂O)₄]⁺ + H₂O.", "ωB97M-V": 11.5, "PBE0-D3(BJ)": 11.9, "r²SCAN-D4": 12.4, "LC-ωPBE-D3(BJ)": 11.9}], "agreement": {"margin": 0.5, "all methods": {"on_each_member's_sign": {"agree": 10, "disagree": 0}, "on_each_pair's_order": {"agree": 40, "disagree": 1, "too_close_to_tell": 4}}, "PBE0-D3(BJ) against ωB97M-V": {"on_each_member's_sign": {"agree": 10, "disagree": 0}, "on_each_pair's_order": {"agree": 43, "disagree": 0, "too_close_to_tell": 2}, "mean_difference": 1.07, "mean_absolute_difference_as_percent_of_the_mean_size": 7.4, "mean_absolute_difference_in_changes_between_members_as_percent_of_their_mean_size": 12.7}, "r²SCAN-D4 against ωB97M-V": {"on_each_member's_sign": {"agree": 10, "disagree": 0}, "on_each_pair's_order": {"agree": 42, "disagree": 1, "too_close_to_tell": 2}, "mean_difference": 1.93, "mean_absolute_difference_as_percent_of_the_mean_size": 13.0, "mean_absolute_difference_in_changes_between_members_as_percent_of_their_mean_size": 16.9}, "LC-ωPBE-D3(BJ) against ωB97M-V": {"on_each_member's_sign": {"agree": 10, "disagree": 0}, "on_each_pair's_order": {"agree": 43, "disagree": 0, "too_close_to_tell": 2}, "mean_difference": 0.34, "mean_absolute_difference_as_percent_of_the_mean_size": 5.9, "mean_absolute_difference_in_changes_between_members_as_percent_of_their_mean_size": 15.7}}}, {"quantity": "the product's shortest bond from the centre to that ligand, in Å", "methods_and_checks": ["B3LYP-D4 in C-PCM water, with no outer waters. Each species' form was chosen by ωB97M-V, allowing for outer waters, and so needn't be its lowest without them, or in another method."], "members": [{"member": "5-aminotetrazolate, as CH₂N₅⁻", "note": "In [Ru(CH₃N₅)₂(OH)₂(H₂O)₂]⁺.", "B3LYP-D4": 2.074}, {"member": "acetate, as C₂H₃O₂⁻", "note": "In [Ru(C₂H₃O₂)₂(H₂O)₄]⁺.", "B3LYP-D4": 1.991}, {"member": "acetylacetonate, as C₅H₇O₂⁻", "note": "In [Ru(C₅H₇O₂)₂(H₂O)₂]⁺.", "B3LYP-D4": 1.976}, {"member": "bromide, as Br⁻", "note": "In [RuBr₂(H₂O)₄]⁺.", "B3LYP-D4": 2.461}, {"member": "fluoride, as F⁻", "note": "In [RuF₂(H₂O)₄]⁺.", "B3LYP-D4": 1.939}, {"member": "glycinate, as C₂H₄NO₂⁻", "note": "In [Ru(C₂H₄NO₂)₂(H₂O)₂]⁺.", "B3LYP-D4": 1.982}, {"member": "iodide, as I⁻", "note": "In [RuI₂(H₂O)₄]⁺.", "B3LYP-D4": 2.753}, {"member": "nitrate, as NO₃⁻", "note": "In [Ru(NO₃)₂(H₂O)₄]⁺.", "B3LYP-D4": 2.003}, {"member": "peroxide, as HO₂⁻", "note": "In [Ru(HO₂)₂(H₂O)₄]⁺.", "B3LYP-D4": 1.913}, {"member": "phosphate, as H₂PO₄⁻", "note": "In [Ru(H₂PO₄)₂(H₂O)₄]⁺.", "B3LYP-D4": 1.996}]}]}